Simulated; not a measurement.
{"formula": "C10H6Cu2N4", "space_group": "C2/c", "property": "relaxed structure and formation energy", "method": {"name": "r²SCAN+rVV10", "program": "dft", "known_error": "On molecular and organic crystals with hydrogen in our tests, none with a Hubbard U, it put 14 formation energies 0.1 eV per atom below their measured enthalpies, and made volumes 5% too small, on average. Its competing phases and elements may have used one too. Put on one zero, their energies agreed within 0.13 meV per atom in nine of ten, but about one magnetic run in fifty ended in another state."}, "notes": ["The hull is built from a list of measured and predicted phases of these elements, in the same method. Most of those were relaxed by a learned potential and then loosely by DFT, which in a few left the potential's cell as it was.", "In our tests the cohesive energies of 22 transition metals missed by 0.4 eV per atom on average, and a compound carries its elements' errors in proportion.", "The formation energy leaves out zero-point energy, which matters with so much hydrogen.", "An organic compound can lie far above the hull and still keep, since its bonds change only over high barriers.", "The groups are judged by their atoms' distances, and leave out bonds to metals.", "A label such as C1 counts that element's sites, in the structure's order.", "The formation energy is relative to fcc Cu, graphite, N₂ molecules and H₂ molecules.", "Our list of phases has no other structure of this formula, so none was compared.", "The gap in r²SCAN+rVV10 is typically 20 to 30% too narrow, by our tests."], "structure": {"cell": {"a": 11.923, "b": 10.352, "c": 8.865, "beta": 115.93}, "sites": [["Cu", "8f", 0.1132, 0.0951, 0.4267], ["C", "8f", 0.0476, 0.5, 0.3333], ["C", "8f", 0.0478, 0.2683, 0.8327], ["C", "8f", 0.0879, 0.3779, 0.4086], ["C", "8f", 0.0956, 0.3824, 0.9158], ["C", "8f", 0.1414, 0.0267, 0.6308], ["N", "8f", 0.0445, 0.2677, 0.3315], ["N", "8f", 0.1453, 0.0231, 0.2515], ["H", "8f", 0.0833, 0.1767, 0.8946], ["H", "8f", 0.157, 0.3705, 0.5384], ["H", "8f", 0.1693, 0.3834, 0.043]], "relaxed_in": "r²SCAN+rVV10", "before_relaxation": {"source": "a measured one from the Crystallography Open Database", "space_group": "C2/c", "cell": {"a": 12.318, "b": 10.475, "c": 9.101, "beta": 116.85}, "sites": [["Cu", "8f", 0.1129, 0.0894, 0.428], ["C", "8f", 0.0461, 0.4951, 0.3313], ["C", "8f", 0.0467, 0.2759, 0.8314], ["C", "8f", 0.0863, 0.3735, 0.4059], ["C", "8f", 0.0932, 0.388, 0.9138], ["C", "8f", 0.1414, 0.0261, 0.6355], ["N", "8f", 0.0448, 0.2645, 0.3312], ["N", "8f", 0.1439, 0.0184, 0.253], ["H", "8f", 0.078, 0.1969, 0.8853], ["H", "8f", 0.1473, 0.3713, 0.5172], ["H", "8f", 0.1557, 0.3873, 0.0241]]}}, "values": {"formation_energy_eV_per_atom": 0.14, "energy_above_hull_meV_per_atom": 284, "cohesive_energy_eV_per_atom": 5.25, "band_gap_eV": 1.61, "gap_is_direct": false, "least_direct_gap_eV": 1.7, "density_g_per_cm3": 2.09, "volume_Å3_per_atom": 11.18, "magnetic_order": "none", "covalent_groups_of_non_metals_per_formula_unit": {"C8H6N2": 1, "CN": 2}, "dimensions_of_bonding": 1, "is_polar": false, "nearest_neighbours_Å": {"C–H": 1.08, "C–N": 1.17, "C–C": 1.38, "Cu–C": 1.83}, "neighbours": {"Cu": "1 C at 1.83 Å and 2 N at 1.91 and 1.99 Å [CuCN₂ trigonal plane]", "C1": "3 C at 1.41 Å", "C2 and C4": "1 H at 1.08 Å and 2 C at 1.38 to 1.41 Å (C–C–C 119 to 121°)", "C3": "1 H at 1.09 Å, 1 N at 1.31 Å and 1 C at 1.41 Å (N–C–C 124°)", "C5": "1 N at 1.17 Å and 1 Cu at 1.83 Å (N–C–Cu 172°)", "N1": "1 C at 1.31 Å, 1 N at 1.37 Å (C–N–N 120°) and 1 Cu at 1.99 Å", "N2": "1 C at 1.17 Å and 1 Cu at 1.91 Å (C–N–Cu 167°)", "H1, H2 and H3": "1 C at 1.08 to 1.09 Å"}, "shortest_distances_of_other_pairs_Å": {"Cu–Cu": 3.12}, "lowest_mixture_of_other_formulas": [{"formula": "C", "share_of_atoms": 0.386}, {"formula": "C3H6N6", "space_group": "P2_1/c", "share_of_atoms": 0.341, "formation_energy_eV_per_atom": -0.23}, {"formula": "NH3", "space_group": "P2_13", "share_of_atoms": 0.182, "formation_energy_eV_per_atom": -0.365, "structure_is_from": "the Materials Project"}, {"formula": "Cu", "share_of_atoms": 0.091}], "energy_above_that_mixture_meV_per_atom": 284}, "measured": ["Measured at 100 K: a = 12.318 Å, b = 10.475 Å, c = 9.101 Å and β = 116.85° (Tronic et al., Inorganic chemistry, 2007; COD 4339504). The relaxed volume is 6.1% smaller. In the measured cell, the relaxed fractional coordinates put every atom but H within 0.09 Å of its measured place, and every H within 0.23 Å. A measured place of H is often rough, above all where it was found with X-rays, which hardly see H and put it too near the atom that it is bonded to.", "Measured: volume 11.91 Å³/atom (100 K, diffraction)."], "notes_on_the_results": {"notes": ["DFT reaches this structure both by itself and after a learned potential has taken the relaxation's first steps. No distortion of lower symmetry was looked for, except any that an order of spins or orbitals brings, so the crystal may be unstable against one.", "Its volume ends 6% smaller than in the measured structure from which it began. The calculation leaves out thermal and zero-point expansion.", "The strongest bonds, judged by their lengths, form chains, and the shortest contact between those is N–H at 2.53 Å. Between atoms other than H it is C–C at 3.19 Å.", "No moments survive from a start with parallel spins.", "The band gap is indirect, from a point near k = (0.08, 0.38, −0.46) to Γ. The least direct gap lies at a point near k = (0.06, 0, 0.3). Here k is in the reciprocal axes of the conventional cell."]}, "run_times": {"relaxation_and_ground_state": ["The learned potential PET-MAD, first guess at the structure, which DFT may not use (44 atoms): 20 s on 4 vCPUs (AMD EPYC).", "r²SCAN+rVV10 single point, 2 runs (44 atoms, 18 k-points, spin-polarised): 13 to 15 s each on 16 vCPUs (AMD EPYC).", "r²SCAN+rVV10 relaxation, 5 runs (44 atoms): from 11 s (18 k-points, 2 steps) to 37 s (18 k-points, 14 steps) on 16 vCPUs (AMD EPYC), summing to 1.7 min.", "r²SCAN+rVV10 single point with band energies, 3 runs (44 atoms, 18 k-points): from 14 s (bands at 30 k-points) to 20 s (bands at 66 k-points) on 16 vCPUs (AMD EPYC), summing to 49 s.", "Together these used 49 vCPU-minutes."]}}